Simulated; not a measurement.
{"formula": "WCo8", "space_group": "I4/mmm", "property": "magnetocrystalline anisotropy and orbital moments", "method": {"name": "r²SCAN with spin–orbit coupling, in the projected form, by second variation, summed by tetrahedra, without the spins' canting", "program": "dft", "known_error": "On 20 ferromagnetic metals in our tests, given their measured structures and orders, it had the measured easy direction for 16 and the anisotropy constant within a factor of two for 10, but another order can reverse its sign. r²SCAN has no unique form for spins that can tilt. On 60 random magnets with small cells, in the DFT code but with smearing, older PAW data and coarser k-meshes, the spin–orbit part in its multicollinear form, which we trust less, differed from the projected form's by a median of 21%, and had the other sign for 6."}, "notes": ["With so heavy an element, second variation can be a third off a self-consistent result.", "The anisotropy is for 0 K, and includes the dipolar energy. We haven't tested the orbital moments against measurements.", "An element's sites are numbered as they come in the structure.", "The remaining notes are on the crystal's structure and ground state.", "r²SCAN puts the magnetic metals Cr, Fe and Co too low in energy beside many of their compounds, so one that has been made can seem unstable, most of all where that element is among its competing phases.", "r²SCAN can give a metal moments that are too large, or that the real one lacks, and can choose the wrong order."], "structure": {"cell": {"a": 7.55, "c": 3.564}, "sites": [["W", "2a", 0, 0, 0], ["Co", "8h", 0.3292, 0.3292, 0], ["Co", "8i", 0.3384, 0, 0]], "relaxed_in": "r²SCAN", "starting_structure": "a calculated one from the Alexandria database"}, "values": {"anisotropy_constant_MJ_per_m3": -3.83, "anisotropy_energy_meV_per_magnetic_atom": -0.3, "easy_plane_at_right_angles_to": "c", "direction_is_clear_of_the_k_point_error": true, "field_that_turns_it_out_of_the_plane_T": 6.7, "spin_magnetisation_T": 1.43, "orbital_moments_μB": {"spins along c": {"W": 0.043, "Co1": 0.077, "Co2": 0.073}, "spins along a": {"W": 0.075, "Co1": 0.077, "Co2": 0.071}}}, "ground_state": {"method": "r²SCAN", "program": "dft", "energy_above_hull_meV_per_atom": 148, "magnetic_order": "ferromagnetic"}, "notes_on_the_results": {"notes": ["Spin–orbit coupling is added to the collinear state by second variation. In r²SCAN the spin moments within atomic spheres are W −0.35, Co1 1.65, Co2 1.77 μB. The magnetic atoms are taken to be those of Co1 and Co2.", "The spins lie in the plane at right angles to c. Along c they cost 0.303 meV per magnetic atom more, so K = −3.83 MJ/m³, to within about 0.18 from the k-points and how they are summed.", "In meV per magnetic atom, the energy along a less that along c is made of −0.282 from spin–orbit coupling in second variation with smearing, −0.024 from removing the smearing and +0.002 from the dipolar fields between the atoms (without a sample's shape). Half the change in each element's spin–orbit energy is W −0.241, Co −0.012. That splits what two elements cause together equally between them, and would add up to the first part if second order were exact.", "Orbital moments are means over a site's atoms, projected on orthogonalised (Löwdin) atomic orbitals, in second variation, and positive where parallel to the atom's spin.", "As a magnet it has no easy axis, and so no magnetic hardness.", "The dipolar part is summed over the spin density of the run without spin–orbit coupling. It leaves out each atom's field on itself, taking an atom to be all the points that lie nearest to it.", "In its projected form, r²SCAN sees the spin density only along the direction that is being tested, so a tilt of the spins away from that direction has no exchange field. Symmetry lets the spins cant when they lie along some of these directions. The projected form leaves out the energy of that canting, which can exceed the whole anisotropy, and reverse its sign.", "The finest k-mesh has 3,000 points. The directions' energies are summed on it by tetrahedra, which have no smearing but converge more slowly with the k-mesh. The density, the spin and orbital moments and the elements' shares have a Gaussian smearing of 0.1 eV. The PAW data and the cutoff, of 561 eV, are the defaults of the DFT code."]}, "run_times": {"this_property": ["r²SCAN single point (9 atoms, 375 k-points, spin-polarised): 52 s on 4 vCPUs (Intel Xeon).", "NumPy and SciPy, dipolar sum over the spin density: 8 s on 4 vCPUs (Intel Xeon).", "r²SCAN single point with force-theorem magnetic anisotropy, continued from the converged state (9 atoms, 375 k-points, 3,000-point k-mesh for the non-self-consistent bands, spin-polarised): 5.0 min on 4 vCPUs (Intel Xeon).", "Together these used 24 vCPU-minutes."]}}